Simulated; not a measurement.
{"formula": "Sr2MnPaS6", "space_group": "P2_1/c", "property": "magnetic ground state among collinear orders", "method": {"name": "r²SCAN", "program": "dft", "known_error": "On metals of V to Ni other than oxides and halides in our tests, it told rightly whether a magnet has a net moment or is an antiferromagnet in 82 of 96, made strong magnets' net moments 14% too large on average, and gave moments to 13 of 22 that have no magnetic order. Its competing phases and elements may have used any of our builds. Put on one zero, their energies agreed within 0.13 meV per atom in nine of ten, but about one magnetic run in fifty ended in another state."}, "notes": ["The moments are spins alone, and a site's is that within a sphere whose radius is about 0.4 of its atom's shortest bond.", "A label such as S2 counts that element's sites, in the structure's order.", "The values with spin–orbit coupling rest on a further run, with no atom moved and the spins started along c. All the others leave it out.", "The polarisation is averaged over about 0.1 eV.", "Few compounds of Pa have been made, so a missing competing phase is likelier than usual.", "r²SCAN can give a metal moments that are too large, or that the real one lacks, and can choose the wrong order."], "caution": "Some of these results are doubtful; see the notes after them.", "values": {"magnetic_order": "ferromagnetic", "kind_of_order_is_decided_in_this_method": false, "net_moment_μB_per_formula_unit": 4.0, "magnetisation_T": 0.2, "site_moments_μB": {"Mn": 3.68, "Pa": 0.1, "S2": -0.04, "S3": -0.04}, "spin_polarisation_at_fermi_level_percent": 100, "whole_band_gap_of_the_insulating_spin_eV": 2.13, "with_spin_orbit": {"sizes_of_spin_moments_μB": {"Mn": 3.68}, "net_spin_moment_μB_per_formula_unit": 4.0}, "without_it_on_the_same_k_points": {"sizes_of_spin_moments_μB": {"Mn": 3.68}, "net_spin_moment_μB_per_formula_unit": 4.0}, "list_of_orders": [{"order": "parallel spins", "energy_meV_per_magnetic_atom": 0}, {"order": "spins opposed in all of the Mn–Mn pairs at 6.78 Å, half at 6.91 Å and all at 7.25 Å", "energy_meV_per_magnetic_atom": 0.7}, {"order": "spins opposed in none of the Mn–Mn pairs at 6.78 Å, all at 6.91 Å and none at 7.25 Å", "energy_meV_per_magnetic_atom": 3.6}, {"order": "spins opposed in none of the Mn–Mn pairs at 6.78 Å, half at 6.91 Å and none at 7.25 Å", "energy_meV_per_magnetic_atom": 5.1}]}, "structure": {"cell": {"a": 6.779, "b": 7.25, "c": 11.756, "beta": 124.81}, "sites": [["Sr", "4e", 0.2249, 0.0803, 0.7488], ["Mn", "2a", 0, 0, 0], ["Pa", "2d", 0.5, 0, 0.5], ["S", "4e", 0.1423, 0.1962, 0.4499], ["S", "4e", 0.2494, 0.6888, 0.4548], ["S", "4e", 0.3296, 0.0182, 0.2354]], "relaxed_in": "r²SCAN", "starting_structure": "a calculated one from the Alexandria database"}, "ground_state": {"method": "r²SCAN", "program": "dft", "energy_above_hull_meV_per_atom": 13}, "notes_on_the_results": {"notes": ["By their coarse meshes of k-points, the list's energies can be several meV off.", "The magnetic order is undecided, since the lowest states are too close to rank with confidence. One of them has opposed spins and no net moment, and the values are for another.", "This is the lowest state found from eight collinear starts. The list's distances and energies, per Mn, are from rougher runs with fewer k-points, on the structure relaxed from parallel spins. With the full k-points, and relaxed only where that promised a gain, the best other state lies 0.6 meV per Mn higher. The list leaves out further states, from +6.5 up.", "It is a half-metal, with its gap in the minority spin.", "The ground state's bands, in r²SCAN, touch or overlap only slightly, and that functional can close a real gap."]}}